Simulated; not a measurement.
{"formula": "SrO2", "space_group": "C2/c", "property": "band gap", "method": {"name": "HSE06, without phonons or spin–orbit coupling, but for the values that name the coupling", "program": "dft"}, "notes": ["HSE06's band edges were sought on its k-mesh, at points where the ground state's bands lie at or near their edges, and where its own levels pointed to a narrower gap. So a place that symmetry doesn't fix is usually taken from those bands, and is only rough.", "Coordinates of k are in the reciprocal axes of the conventional cell."], "structure": {"cell": {"a": 7.241, "b": 3.811, "c": 7.443, "beta": 118.89}, "sites": [["Sr", "4e", 0, 0.1621, 0.25], ["O", "8f", 0.2347, 0.1639, 0.082]], "relaxed_in": "r²SCAN", "starting_structure": "a calculated one from the Open Quantum Materials Database"}, "values": {"band_gap_eV": 5.1, "gap_type": "indirect", "valence_top_at": "zone-boundary point k = (1, 0, 0)", "conduction_bottom_at": "near k = (0, 0.05, 0)", "least_direct_gap_eV": 5.49, "least_direct_gap_at": "near k = (0, 0.14, 0)", "band_gap_with_spin_orbit_eV": 5.1}, "ground_state": {"method": "r²SCAN", "program": "dft", "energy_above_hull_meV_per_atom": 6, "band_gap_eV": 3.59, "magnetic_order": "none"}, "notes_on_the_results": {"notes": ["Spin–orbit coupling doesn't change the gap in r²SCAN on this structure, and so is taken not to change HSE06's.", "The remaining notes are on the crystal's structure and ground state.", "The crystal lies 6 meV per atom above another structure of this formula, one from OQMD in space group C2/c too but with its atoms arranged differently."], "on_the_method": {"known_error": "In our tests on crystals other than halides to which it gave 4 to 6 eV, HSE06 missed 14 measured band gaps by 0.4 eV on average, nearly always too narrow, and 28 edges of absorption by as much, either way."}}, "run_times": {"this_property": ["HSE06 single point with band energies (6 atoms, 64 k-points, bands at 8 k-points): 6 s on 16 vCPUs (AMD EPYC).", "r²SCAN+SOC single point with band energies (6 atoms, 108 k-points, with a search for the band edges over many further k-points): 6 s on 16 vCPUs (AMD EPYC).", "Together these used 3.2 vCPU-minutes.", "Of these, the runs added for a study of the band edges with spin–orbit coupling (methods run: r²SCAN+SOC) used 96 vCPU-seconds.", "A calculation may also rest on runs that weren't added for it."]}}